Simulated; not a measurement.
{"formula": "NaBa2ReO6", "space_group": "Fm-3m", "property": "Seebeck coefficient against doping and temperature", "of": {"carriers": "holes"}, "method": {"name": "Boltzmann equation at a constant relaxation time, on HSE06's bands with spin–orbit coupling, as our own script fitted them to its levels and r²SCAN's", "program": "The DFT code and BoltzTraP2 26.3.1", "known_error": "In our only tests with gaps over 1 eV in r²SCAN, on three oxides and TiCoSb, whose gaps reach 2.2 eV, it fell short of all 14 measured coefficients, typically by a third."}, "notes": ["BoltzTraP2 interpolated the bands from 54 k-points that symmetry leaves distinct, and misses further points near the edges by about 1 meV.", "Each mass is that of one parabolic band with as many holes and the same conductivity or Seebeck coefficient.", "While one sign of carrier conducts, the coefficient depends on how the relaxation time changes with energy, and not on its length. The second set of values has scattering in proportion to the density of states, which in doped crystals missed measurements by more, nearly always falling short, and sometimes had the wrong sign.", "Doping only moves the Fermi level in the static crystal's bands, which is crude at 10²¹ per cm³. Phonon drag and polarons are left out, and whether the crystal can be so doped or so heated isn't calculated.", "The remaining notes are on the crystal's structure and ground state.", "The gap in r²SCAN is typically 20 to 30% too narrow, by our tests."], "caution": "Some of these results are doubtful; see the notes after them.", "structure": {"cell": {"a": 8.296}, "sites": [["Na", "4a", 0, 0, 0], ["Ba", "8c", 0.25, 0.25, 0.25], ["Re", "4b", 0.5, 0.5, 0.5], ["O", "24e", 0.274, 0, 0]], "relaxed_in": "r²SCAN", "starting_structure": "a measured one from the Crystallography Open Database"}, "values": {"net_doping_per_cm3": [1e+18, 1e+19, 1e+20, 1e+21], "seebeck_coefficient_microvolt_per_K": {"300 K": [774, 576, 379, 187], "600 K": [837, 638, 440, 242], "900 K": [866, 667, 469, 270]}, "seebeck_coefficient_with_scattering_by_density_of_states_microvolt_per_K": {"300 K": [724, 526, 331, 158], "600 K": [810, 612, 414, 220], "900 K": [845, 647, 448, 251]}, "conductivity_over_relaxation_time_1e18_per_ohm_m_s": {"300 K": [0.01, 0.1, 1.0, 10], "600 K": [0.0092, 0.092, 0.91, 9.0], "900 K": [0.0079, 0.079, 0.79, 7.7]}, "fermi_level_below_the_valence_band_top_eV": {"300 K": [-0.16, -0.11, -0.04, 0.03], "600 K": [-0.39, -0.27, -0.15, -0.02], "900 K": [-0.63, -0.45, -0.27, -0.08]}, "conductivity_mass_in_electron_masses": {"300 K": [2.8, 2.8, 2.8, 2.8], "600 K": [3.1, 3.1, 3.1, 3.1], "900 K": [3.5, 3.5, 3.6, 3.6]}, "seebeck_mass_in_electron_masses": {"300 K": [8.8, 8.8, 8.8, 8.6], "600 K": [7.1, 7.1, 7.1, 6.9], "900 K": [6.0, 6.0, 5.9, 5.7]}, "highest_power_factor_over_relaxation_time_1e10_W_per_m_K2_s": {"300 K": 35, "600 K": 53, "900 K": 56}, "doping_at_that_power_factor_per_cm3": {"300 K": 1e+21, "600 K": 1e+21, "900 K": 1e+21}, "seebeck_coefficient_at_that_power_factor_microvolt_per_K": {"300 K": 187, "600 K": 242, "900 K": 270}, "gap_of_these_bands_eV": 3.28}, "ground_state": {"method": "r²SCAN", "program": "dft", "energy_above_hull_meV_per_atom": 0, "magnetic_order": "none"}, "notes_on_the_results": {"notes": ["The bands are r²SCAN's, corrected by a fit to HSE06's own levels at 52 k-points. Near the edges the fit misses a point that is left out of it by about 2 meV, on average.", "The bands have a gap of 3.28 eV, against a gap of 2.33 eV in r²SCAN with spin–orbit coupling.", "Within 0.3 eV of their top, the valence bands have maxima at Γ (one valley, shared by 3 bands).", "The highest power factor is sought among the dopings of 10¹⁷ to 10²¹ per cm³ that give the coefficient the carriers' own sign, and leave the Fermi level within 0.5 eV of the gap. At 300, 600 and 900 K it is still rising at one of those limits."]}, "run_times": {"this_property": ["r²SCAN+SOC single point with band energies, 3 runs (10 atoms, 4×4×4 k-mesh): from 9 s (bands at 4 k-points) to 20 s (bands at 20 k-points) on 4 vCPUs (AMD EPYC), summing to 39 s.", "r²SCAN+SOC single point with band energies (10 atoms, 4×4×4 k-mesh, bands at 62 k-points): 16 s on 16 vCPUs (AMD EPYC).", "Gaussian-process model of a hybrid's correction to the bands, 3 runs: 1 to 2 s each on 4 vCPUs (AMD EPYC), summing to 4 s.", "HSE06+SOC single point with band energies, 2 runs (10 atoms, 3×3×3 k-mesh, light settings): 36 s (bands at 20 k-points) and 55 s (bands at 28 k-points) on 16 vCPUs (AMD EPYC).", "BoltzTraP2, band interpolation and Boltzmann transport (10 atoms, 12 bands, 54 irreducible k-points): 7 s on 4 vCPUs (AMD EPYC).", "BoltzTraP2, band interpolation and search for valleys (10 atoms, 12 bands, 54 irreducible k-points): 3 s on 4 vCPUs (AMD EPYC).", "Together these used 32 vCPU-minutes."]}}